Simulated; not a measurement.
{"formula": "InSb(P2O7)2", "space_group": "Pna2_1", "property": "refractive index and optical absorption", "method": {"name": "r²SCAN by independent particles, moved to HSE06's gap, without excitons, local fields, phonons or spin–orbit coupling", "program": "dft", "known_error": "In our tests on 54 crystals with direct gaps over 1.2 eV, it missed the refractive index measured below the gap by 3% on average, while Abbe numbers were about a quarter too high, and absorption near the edge was often only half the measured."}, "notes": ["If p, d or f levels of Sb form a band edge, spin–orbit coupling mixes them, which can brighten a weak or forbidden transition, though not one that parity forbids, and can shrink the spread between polarisations.", "The remaining notes are on the crystal's structure and ground state.", "The gap in r²SCAN is typically 20 to 30% too narrow, by our tests."], "values": {"refractive_index_at_long_wavelengths": 1.64, "electronic_permittivity": 2.67, "refractive_index_at_589_nm": 1.65, "birefringence_at_long_wavelengths": 0.002, "birefringence_at_589_nm": 0.003, "abbe_number": 62, "onset_of_direct_absorption_at_1_per_μm_eV": 5.71, "onset_above_band_gap_eV": 0.39, "onset_of_direct_absorption_at_10_per_μm_eV": 6.4, "direct_absorption_at_589_nm_per_μm": 0, "efficiency_of_an_ideal_solar_cell_0.5_μm_thick_by_direct_absorption_percent": 0.0}, "structure": {"cell": {"a": 7.955, "b": 16.154, "c": 7.999}, "sites": [["In", "4a", 0.0167, 0.1261, -0.0008], ["Sb", "4a", 0.0191, 0.3773, 0.5012], ["P", "4a", 0.0885, 0.5672, 0.6245], ["P", "4a", 0.0962, 0.8136, 0.897], ["P", "4a", 0.1064, 0.3294, 0.8858], ["P", "4a", 0.1252, 0.0753, 0.5965], ["O", "4a", 0.0053, 0.3216, 0.7183], ["O", "4a", 0.0206, 0.4101, 0.9675], ["O", "4a", 0.0194, 0.0042, 0.5418], ["O", "4a", 0.0346, 0.4244, 0.2741], ["O", "4a", 0.0547, 0.1586, 0.5108], ["O", "4a", 0.068, 0.2559, 0.9926], ["O", "4a", 0.0742, 0.7194, 0.8857], ["O", "4a", 0.1006, 0.855, 0.7317], ["O", "4a", 0.1279, 0.4746, 0.5991], ["O", "4a", 0.1428, 0.094, 0.7788], ["O", "4a", 0.1972, 0.567, 0.0174], ["O", "4a", 0.2126, 0.8519, 0.3611], ["O", "4a", 0.2433, 0.3297, 0.496], ["O", "4a", 0.2461, 0.6163, 0.637]], "relaxed_in": "r²SCAN", "starting_structure": "a calculated one from the Materials Project"}, "ground_state": {"method": "r²SCAN", "program": "dft", "energy_above_hull_meV_per_atom": 0, "magnetic_order": "none"}, "notes_on_the_results": {"notes": ["Every transition is moved up by 1.17 eV, which makes the least direct gap 5.32 eV, as in HSE06. That is also its band gap.", "The transition across r²SCAN's least direct gap, at Γ, is weak: its Kane energy 2|p|²/m is 0.03 eV, as a mean over polarisations (0.00 along a, 0.09 along b and 0.00 along c). The first transition at that point whose mean Kane energy is 1 eV or more lies 1.58 eV higher.", "Direct absorption that is under 1 per μm, but can still matter in a thick piece, begins at the least direct gap of 5.32 eV.", "Some polarisation reaches 1 per μm at 5.63 eV, and at 5.78 eV all of them do, a spread of 0.14 eV. By axis, it is first reached at 5.71 eV along a, 5.63 eV along b and 5.78 eV along c.", "Up to 12 eV, the mean ε₂, smoothed, has 5 peaks, of which the lowest in energy and the most prominent are 0.91 at 6.7 eV, 0.88 at 7.3 eV, 1.0 at 8.0 eV and 3.3 at 11.7 eV.", "The onsets share the error of HSE06's gap. In our tests on crystals other than halides to which it gave 4 to 6 eV, HSE06 missed 14 measured band gaps by 0.4 eV on average, nearly always too narrow, and 28 edges of absorption by as much, either way."]}, "run_times": {"this_property": ["HSE06 single point with band energies (80 atoms, 9 k-points, bands at 7 k-points): 3.6 min on 32 vCPUs (AMD EPYC).", "r²SCAN single point with independent-particle optics, 2 runs (80 atoms, 18 k-points): 85 s (1 k-point for the optics, 132 empty bands) and 27 min (225 empty bands) on 16 vCPUs (AMD EPYC).", "Together these used 9.4 vCPU-hours."]}}